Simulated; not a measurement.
{"formula": "Li3SmBi2", "space_group": "P-3m1", "property": "optical response and colour of a metal", "method": {"name": "r²SCAN", "program": "our DFT code", "known_error": "In our tests on 21 metals, its reflectance near 633 nm missed the measured one by 4 percentage points in the median, but by 19 to 28 in copper, TiN and AuAl₂, and in an earlier test by 38 in VN."}, "notes": ["The spectrum is that of independent particles, without local fields or spin–orbit coupling. The free electrons' damping isn't calculated, but taken as 0.1 eV. The transitions between bands are smeared by 0.1 eV, and their lifetimes, which would smooth peaks and dips, are left out.", "A reflectance is a flat surface's at normal incidence, and the colour is that of its mirror reflection in daylight. They and ε are means over polarisations. The film is free-standing and has that mean ε, and the sunlight is AM1.5G. The sphere is far smaller than the wavelength, and a value for a range is a mean over photon energy. The dip is the lowest clear local minimum from 390 to 750 nm, and its place is only rough.", "The 4f electrons of Sm are held in the core, so every transition from or to them is missing.", "The remaining notes are on the crystal's structure and ground state.", "Sm is calculated as trivalent, with its 4f electrons held in the core, so their moment and levels are left out. Its PAW file is pslibrary's, regenerated with an added f projector that was set by agreement with VASP.", "The ground state's values with spin–orbit coupling are our DFT code's without it, plus the changes that VASP finds in r²SCAN, since our DFT code can't add it with our PAW files that hold 4f electrons in the core."], "caution": "Some of these results are doubtful; see the notes after them.", "values": {"unscreened_plasma_energy_of_free_electrons_eV": null, "polarisation_of_plasmon_and_onset": "none, as they are those of the mean ε", "lowest_plasmon_eV": null, "interband_onset_eV": 0.95, "reflectance_percent": {"450 nm": 44, "550 nm": 40, "633 nm": 45, "650 nm": 46}, "permittivity_at_633_nm": {"ε1": 8.8, "ε2": 16}, "dip_in_reflectance": {"wavelength_nm": 520, "reflectance_percent": 39}, "interband_ε2": {"0.5 eV": 0.26, "0.75 eV": 0.06, "1 eV": 2.3, "1.25 eV": 7.6, "1.5 eV": 17, "2 eV": 15, "3 eV": 14, "5 eV": 10}, "colour_CIELAB": {"L*": 70, "a*": 5, "b*": -2, "C*": 6}, "sunlight_absorbed_by_an_opaque_piece_percent": 56, "daylight_through_a_10_nm_film_percent": 32, "width_of_hyperbolic_range_eV": 0.0, "absorption_of_a_small_sphere_in_water_um2_per_um3": {"400 to 700 nm": 11, "700 to 1350 nm": 2.3}, "mean_interband_ε2_from_800_to_2500_nm": 5.2}, "structure": {"cell": {"a": 4.663, "c": 7.409}, "sites": [["Li", "1a", 0, 0, 0], ["Li", "2d", "1/3", "2/3", 0.1469], ["Sm", "1b", 0, 0, 0.5], ["Bi", "2d", "1/3", "2/3", 0.7508]], "relaxed_in": "r²SCAN", "starting_structure": "a measured one from the Crystallography Open Database"}, "ground_state": {"method": "r²SCAN", "program": "our DFT code", "energy_above_hull_meV_per_atom": 0, "magnetic_order_without_4f_moments": "none"}, "notes_on_the_results": {"notes": ["In this method it is a semimetal, whose few free carriers depend on how the Fermi level is smeared. Their plasma energy comes out about 0.6 eV (0.5 across c and 0.8 along c), which is too rough to count as a value, and the plasmon gets none either.", "Up to 8 eV, the mean ε₂ of the transitions between bands has local peaks of 19 at 1.7 eV and 15 at 2.8 eV. It first reaches 1 at 0.95 eV.", "At 633 nm, depending on the polarisation, it reflects 48% across c and 39% along c, a contrast of 9 points.", "The absorption of a small sphere of it in water has no strong, clear peak between 0.5 and 5 eV, but rises to 53 μm² per μm³ by 5 eV. The sphere's plasmon needs ε₁ near −3.5 and a small ε₂.", "From 3.91 eV to 4.48 eV, ε₁ is negative for one polarisation and positive for another. But to count as hyperbolic it has to be larger in size than ε₂ in both, and no such range is 0.05 eV wide. Within that stretch it comes nearest at 4.33 eV, where ε is 2.5 + 12i across c and −2.9 + 14i along c.", "The remaining notes are on the crystal's structure and ground state.", "The ground state's bands, in r²SCAN, touch or overlap only slightly, and that functional can close a real gap."]}, "run_times": {"this_property": ["Our DFT code, r²SCAN single point with independent-particle optics (6 atoms, 450 k-points, 45 empty bands): 4.7 min on 4 vCPUs (AMD EPYC)."]}}